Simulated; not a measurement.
{"material": "amorphous Hf₉₅Ta₅ oxide", "family": "amorphous high-κ oxides", "design": {"base": "Hf", "second": "Ta", "second_percent": 5, "third": null, "third_percent": 0, "fourth": null, "fourth_percent": 0, "nitrogen": 0}, "nominal_atomic_percent": {"Hf": 31.4, "O": 66.94, "Ta": 1.65}, "method": "The learned potential PET-MAD-S 1.6 cooled 6 melts of about 100 atoms (starting temperature 4300 to 4500 K) at 95 to 300 K/ps, with its pressure corrected to DFT's, to 45% of their starting temperature, and then to 300 K in a few ps. r²SCAN+rVV10 then relaxed each glass's atoms and volume at 0 K. Springs kept the hot anions from pairing. So fast a quench leaves more disorder than a real glass has, and the composition may really crystallise or unmix. VASP then calculated the cells in r²SCAN+rVV10 at one k-point, without spin. A cell counts as relaxed if no force is over 0.15 eV/Å. A learned potential proposes how the ions follow a strain or a field, and directions in which it slides are pinned. That can leave one cell's modulus a fifth too high. The moduli are Voigt's averages, an upper bound. Neighbours are counted within 1.32 times the cation's usual distance to its three nearest anions, and their means are over the cations. The mean bond length averages each kind of bond's median. The formation energy is from the elements' crystals and molecules, whose runs had their own cutoff and k-meshes, with no correction. The electrons' responses are plain r²SCAN's. The spectrum is of independent electrons on a finer mesh, with the empty bands raised by HSE06's shift. Tauc's line is fitted where α is 30,000 to 200,000 per cm, and no gap is given where it ends well below the cells' lowest transitions. The index is at 633 nm, from ε∞ in a finite field, with that spectrum's dispersion.", "check_against_measurements": {"summary": "Against measurements on dense films and bulk glasses of oxides and oxynitrides, this method's mean error, and its root-mean-square error in a change, were: density 1% low and 5% (45 cases); Young's modulus 18% low and 21% (29 cases); index 1% high and 3% (34 cases); dielectric constant κ 3% low and 37% (76 cases); Tauc gap 13% low and 23% (31 cases, and 1 with no value). Over amorphous materials of all sorts, they were 1% high and 2% for 50 bond lengths, and 1% high and 13% for 53 coordination numbers. No formation energy or thermal conductivity was compared.", "properties": {"density": {"bar": "met", "least_change_taken_as_resolved": "12%"}, "Young's modulus": {"bar": "missed, with an error in a change of 21% (23% among films), against a bar of 11% and 64% for predicting no change", "least_change_taken_as_resolved": "26%"}, "refractive index": {"bar": "missed, with an error in a change of 4.1% among films, against a bar of 3.5% and 19% for predicting no change", "least_change_taken_as_resolved": "7%"}, "dielectric constant κ": {"bar": "missed, with an error in a change of 37% (45% among films), against a bar of 15% and 90% for predicting no change", "least_change_taken_as_resolved": "57%"}, "Tauc gap": {"bar": "missed, with an error in a change of 23%, against a bar of 9% and 39% for predicting no change", "least_change_taken_as_resolved": "26%"}, "mean bond length": {"bar": "missed, with an error in a change of 2.7% among films, against a bar of 2% and 22% for predicting no change", "least_change_taken_as_resolved": "4%"}, "mean coordination number": {"bar": "missed, with an error in a change of 13% (15% among films), against a bar of 10% and 69% for predicting no change", "least_change_taken_as_resolved": "17%"}}}, "density_g_per_cm3": {"mean": 9.338, "standard_error": 0.079, "cells": 6}, "youngs_modulus_gpa": {"mean": 140.347, "standard_error": 6.956, "cells": 6}, "refractive_index": {"mean": 2.096, "standard_error": 0.005, "cells": 4}, "static_dielectric_constant": {"mean": 19.603, "standard_error": 0.78, "cells": 4}, "tauc_gap_ev": {"mean": 5.357, "standard_error": 0.043, "cells": 4}, "mean_coordination": {"mean": 6.348, "standard_error": 0.053, "cells": 6}, "mean_bond_length_angstrom": {"mean": 2.097, "standard_error": 0.004, "cells": 6}, "formation_energy_ev_per_atom": {"mean": -3.684, "standard_error": 0.012, "cells": 6}, "reuss_lower_bound_on_youngs_modulus_gpa": 118.535, "neighbours": {"Hf": {"O": {"number": 6.367, "median_distance_angstrom": 2.102}}, "O": {"Hf": {"number": 2.985, "median_distance_angstrom": 2.102}, "Ta": {"number": 0.15, "median_distance_angstrom": 1.991}}, "Ta": {"O": {"number": 6.0, "median_distance_angstrom": 1.991}}}, "spectrum": {"note": "Near and below the gap it includes the defect states that so fast a quench leaves.", "photon_energy_ev": [4.4, 4.9, 5.4, 5.9, 6.4, 6.9, 7.4, 7.9, 8.4], "epsilon_2": [0.0, 0.0, 0.064, 0.387, 1.287, 2.726, 4.227, 5.134, 5.495]}, "notes_on_the_results": {"remarks": ["2 of the 6 melts showed Bragg peaks at first, and ended amorphous only when cooled again, faster.", "HSE06's highest filled and lowest empty levels at Γ, which may be a defect's, lie 5.32, 5.25, 5.11, 5.21 eV apart in the cells. It puts the six levels on each side of the gap 1.12 eV further apart, on average, than r²SCAN does.", "Tauc's line is fitted to the cells' mean r²SCAN spectrum of independent electrons, raised by that much, where α is 30,000 to 200,000 cm⁻¹. α first reaches 10,000 cm⁻¹ at 5.50 eV and 100,000 cm⁻¹ at 6.25 eV.", "The cells' own indices are 2.104, 2.084, 2.094, 2.102, and those cells' mean density is 9.392 g/cm³."]}, "run_times": ["melt and quench on the learned potential PET-MAD-S 1.6 (with VASP's single points, to correct its pressure), 5 runs (100 atoms): 3,128 to 9,384 s each on 4 vCPUs (AMD EPYC, Intel Xeon).", "r²SCAN+rVV10 relaxation in VASP, 6 runs (99 to 100 atoms): 277 to 824 s each on 16 vCPUs (AMD EPYC, Intel Xeon).", "r²SCAN response to a field in VASP, 4 runs (99 to 100 atoms): 879 to 1,880 s each on 16 vCPUs (AMD EPYC, Intel Xeon).", "r²SCAN+rVV10 force constants in VASP, 4 runs (99 to 100 atoms): 550 to 951 s each on 16 vCPUs (AMD EPYC).", "r²SCAN+rVV10 elastic constants in VASP, 6 runs (99 to 100 atoms): 887 to 1,544 s each on 16 vCPUs (AMD EPYC, Intel Xeon).", "HSE06 levels in VASP, 4 runs (99 to 100 atoms): 216 to 419 s each on 16 vCPUs (AMD EPYC, Intel Xeon).", "r²SCAN optical spectrum in VASP, 4 runs (99 to 100 atoms): 643 to 817 s each on 16 vCPUs (AMD EPYC, Intel Xeon).", "melt and quench on the learned potential PET-MAD-S 1.6 (99 atoms): 3,423 s on 4 vCPUs (Intel Xeon)."]}